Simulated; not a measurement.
{"formula": "Lu5Ir3", "space_group": "P6_3/mcm", "property": "optical response and colour of a metal", "method": {"name": "r²SCAN", "program": "dft", "known_error": "In our tests on 21 metals, its reflectance near 633 nm missed the measured one by 4 percentage points in the median, but by 19 to 28 in copper, TiN and AuAl₂, and in an earlier test by 38 in VN."}, "notes": ["The spectrum is that of independent particles, without local fields or spin–orbit coupling. The free electrons' damping isn't calculated, but taken as 0.1 eV. The transitions between bands are smeared by 0.1 eV, and their lifetimes, which would smooth peaks and dips, are left out.", "A reflectance is a flat surface's at normal incidence, and the colour is that of its mirror reflection in daylight. They and ε are means over polarisations. The film is free-standing and has that mean ε, and the sunlight is AM1.5G. The sphere is far smaller than the wavelength, and a value for a range is a mean over photon energy. The dip is the lowest clear local minimum from 390 to 750 nm, and its place is only rough.", "The lowest plasmon is taken as the first energy at which ε₁ rises through zero with an ε₂ under 2, or under 5 if that zero is sharp. The strongest peak of energy loss can lie far higher. Over 8 eV ε₁ often grazes zero, so the plasmon can be many eV wide, and another zero could have counted. Its energy hasn't been tested against measurement.", "The remaining notes are on the crystal's structure and ground state.", "A real form can lie above another if it is made at high pressure or temperature. DFT can also misrank two forms, as r²SCAN puts rutile above anatase, and hcp Co above bcc."], "caution": "The crystal's structure or ground state is in some doubt; see the notes after the results.", "structure": {"cell": {"a": 8.149, "c": 6.002}, "sites": [["Lu", "4d", "1/3", "2/3", 0], ["Lu", "6g", 0.2633, 0, 0.25], ["Ir", "6g", 0.6123, 0, 0.25]], "relaxed_in": "r²SCAN", "starting_structure": "a calculated one from the Materials Project"}, "values": {"unscreened_plasma_energy_of_free_electrons_eV": 2.55, "polarisation_of_plasmon_and_onset": "none, as they are those of the mean ε", "lowest_plasmon_eV": 14.13, "interband_onset_eV": null, "reflectance_percent": {"450 nm": 54, "550 nm": 52, "633 nm": 60, "650 nm": 60}, "permittivity_at_633_nm": {"ε1": -4.0, "ε2": 25}, "dip_in_reflectance": {"wavelength_nm": 510, "reflectance_percent": 50}, "interband_ε2": {"0.5 eV": 56, "0.75 eV": 42, "1 eV": 38, "1.25 eV": 35, "1.5 eV": 33, "2 eV": 24, "3 eV": 16, "5 eV": 6.9}, "plasmonic_quality_−ε1/ε2_at_633_nm": 0.16, "colour_CIELAB": {"L*": 78, "a*": 7, "b*": 0, "C*": 7}, "sunlight_absorbed_by_an_opaque_piece_percent": 42, "daylight_through_a_10_nm_film_percent": 24, "width_of_hyperbolic_range_eV": 0.0, "absorption_of_a_small_sphere_in_water_um2_per_um3": {"400 to 700 nm": 13, "700 to 1350 nm": 4.0}, "mean_interband_ε2_from_800_to_2500_nm": 39}, "ground_state": {"method": "r²SCAN", "program": "dft", "energy_above_hull_meV_per_atom": 39, "magnetic_order": "none"}, "notes_on_the_results": {"notes": ["The free electrons' plasma energy is 2.55 eV (2.6 across c and 2.5 along c). The mean ε₁ first rises through zero at 0.51 eV, but with an ε₂ of 60 that is too damped to count as a plasmon. The lowest zero that is sharp, or has little loss, is the plasmon at 14.13 eV.", "The mean ε₂ of the transitions between bands is already over 1 at 0.3 eV, the lowest energy that is looked at, so no onset is given. A clear window, in which it stays under 1 just above the plasmon, is looked for only where the plasmon lies under 5 eV.", "At 633 nm, depending on the polarisation, it reflects 57% across c and 65% along c, a contrast of 8 points.", "The absorption of a small sphere of it in water has no strong, clear peak between 0.5 and 5 eV, but rises to 73 μm² per μm³ by 5 eV. The sphere's plasmon needs ε₁ near −3.5 and a small ε₂.", "From 2.53 eV to 2.94 eV, ε₁ is negative for one polarisation and positive for another, and that is the widest of several such stretches. But to count as hyperbolic it has to be larger in size than ε₂ in both, and no such range is 0.05 eV wide. Within that stretch it comes nearest at 2.66 eV, where ε is 2.9 + 19i across c and −3.5 + 21i along c.", "The remaining notes are on the crystal's structure and ground state.", "The crystal lies 39 meV per atom above another structure of this formula, one built by analogy with a form of Tm₅Ir₃, in space group P4/ncc."]}, "run_times": {"this_property": ["r²SCAN single point with independent-particle optics (16 atoms, 189 k-points, 356 bands, k·p interpolation between the k-points): 4.9 min on 4 vCPUs (Intel Xeon)."]}}